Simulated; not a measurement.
{"formula": "Ag6Br5Cl", "space_group": "P3m1", "property": "relaxed structure and formation energy", "method": {"name": "r²SCAN+rVV10", "program": "dft", "known_error": "On layered crystals in our tests, it missed measured formation enthalpies by 0.08 eV per atom and volumes by 1.9% on average. Its competing phases and elements may have used any of our builds. Put on one zero, their energies agreed within 0.13 meV per atom in nine of ten, but about one magnetic run in fifty ended in another state."}, "notes": ["DFT took every step of the relaxation. No distortion of lower symmetry was looked for, except any that an order of spins or orbitals brings, so the crystal may be unstable against one.", "The hull is built from a list of measured and predicted phases of these elements, in the same method. Most of those were relaxed by a learned potential and then loosely by DFT, which in a few left the potential's cell as it was.", "In our tests the cohesive energies of 22 transition metals missed by 0.4 eV per atom on average, and a compound carries its elements' errors in proportion.", "A label such as Ag1 counts that element's sites, in the structure's order.", "The formation energy is relative to fcc Ag, solid Br₂ and Cl₂ molecules.", "r²SCAN+rVV10 puts Cu's and Ag's filled d levels too high, so such a compound's gap is typically 1 to 2 eV too narrow, and can close."], "caution": "Some of these results are doubtful; see the notes after them.", "values": {"formation_energy_eV_per_atom": -0.398, "energy_above_hull_meV_per_atom": 77, "cohesive_energy_eV_per_atom": 2.71, "band_gap_eV": 1.48, "gap_is_direct": true, "least_direct_gap_eV": 1.48, "density_g_per_cm3": 5.64, "volume_Å3_per_atom": 26.56, "magnetic_order": "none", "dimensions_of_bonding": 2, "is_polar": true, "nearest_neighbours_Å": {"Ag–Cl": 2.62, "Ag–Br": 2.69}, "neighbours": {"Ag1": "3 Cl at 2.62 Å, 2 Br at 2.85 and 3.51 Å and 3 Ag at 3.08 Å [distorted AgCl₃Br₂ trigonal bipyramid]", "Ag2, Ag3, Ag4 and Ag6": "4 Br at 2.72 to 2.78 Å and 3 Ag at 2.99 Å [AgBr₄ tetrahedron, angles 104 to 114°]", "Ag5": "1 Cl at 2.65 Å, 3 Br at 2.69 Å and 3 Ag at 3.08 Å [AgClBr₃ tetrahedron]", "Br1": "5 Ag (3 at 2.72, 1 at 2.78 and 1 at 3.51 Å)", "Br2, Br3, Br4 and Br5": "4 Ag at 2.69 to 2.85 Å", "Cl": "4 Ag (3 at 2.62 and 1 at 2.65 Å)"}, "lowest_mixture_of_other_formulas": [{"formula": "AgBr", "space_group": "Fm-3m", "share_of_atoms": 0.833, "formation_energy_eV_per_atom": -0.436, "structure_is_from": "the Materials Project"}, {"formula": "AgCl", "space_group": "Fm-3m", "share_of_atoms": 0.167, "formation_energy_eV_per_atom": -0.673, "structure_is_from": "the Materials Project"}], "energy_above_that_mixture_meV_per_atom": 77}, "structure": {"cell": {"a": 4.306, "c": 19.856}, "sites": [["Ag", "1a", 0, 0, 0], ["Ag", "1a", 0, 0, 0.3166], ["Ag", "1a", 0, 0, 0.6553], ["Ag", "1b", "1/3", "2/3", 0.5716], ["Ag", "1b", "1/3", "2/3", 0.9082], ["Ag", "1c", "2/3", "1/3", 0.2327], ["Br", "1a", 0, 0, 0.1768], ["Br", "1a", 0, 0, 0.5155], ["Br", "1a", 0, 0, 0.8567], ["Br", "1b", "1/3", "2/3", 0.7112], ["Br", "1c", "2/3", "1/3", 0.3723], ["Cl", "1b", "1/3", "2/3", 0.0417]], "relaxed_in": "r²SCAN+rVV10", "before_relaxation": {"source": "a calculated one, made by putting other elements into a structure from the Materials Project or the Crystallography Open Database and relaxing it with the learned potential PET-OMat", "space_group": "P3m1", "cell": {"a": 4.459, "c": 22.261}, "sites": [["Ag", "1a", 0, 0, 0], ["Ag", "1a", 0, 0, 0.3064], ["Ag", "1a", 0, 0, 0.6507], ["Ag", "1b", "1/3", "2/3", 0.5673], ["Ag", "1b", "1/3", "2/3", 0.8984], ["Ag", "1c", "2/3", "1/3", 0.2233], ["Br", "1a", 0, 0, 0.1794], ["Br", "1a", 0, 0, 0.524], ["Br", "1a", 0, 0, 0.8661], ["Br", "1b", "1/3", "2/3", 0.6938], ["Br", "1c", "2/3", "1/3", 0.3497], ["Cl", "1b", "1/3", "2/3", 0.0228]]}}, "notes_on_the_results": {"notes": ["The crystal's relaxation moved far from the starting structure.", "Through its 2 to 4 Br and 0 to 3 Cl, each Ag shares edges with 3 Ag, and corners with 6 to 10 Ag (Ag–Cl/Br–Ag 104 to 180°).", "The strongest bonds, judged by their lengths, form layers, and the shortest contact between those is Ag–Br at 3.51 Å.", "Started from a learned potential's guess instead, DFT relaxes the crystal into another form, which isn't clearly lower.", "Another structure of this formula, one from Alexandria in space group C2/m, lies 76 meV per atom below the crystal. That structure has a formation energy of −0.474 eV per atom and 23.1 Å³ per atom, and is listed with 12 atoms in its primitive cell. On its own mesh of k-points, that structure's gap is 1.2 eV in r²SCAN+rVV10.", "No moments survive from a start with parallel spins.", "The band gap is direct, at Γ."]}, "run_times": {"relaxation_and_ground_state": ["The learned potential PET-MAD, first guess at the structure, which DFT may not use (12 atoms): 17 s on 4 vCPUs (AMD EPYC).", "r²SCAN+rVV10 single point, 3 runs (12 atoms): from 27 s (25 k-points, spin-polarised) to 36 s (144 k-points) on 4 vCPUs (Intel Xeon), summing to 97 s.", "r²SCAN+rVV10 relaxation, 4 runs (12 atoms): from 23 s (25 k-points, 4 steps) to 61 s (36 k-points, 10 steps) on 4 vCPUs (Intel Xeon), summing to 2.6 min.", "r²SCAN+rVV10 relaxation (12 atoms, 162 k-points, 2 steps): 15 s on 16 vCPUs (Intel Xeon).", "r²SCAN+rVV10 single point with band energies (12 atoms, 36 k-points, bands at 50 k-points): 14 s on 16 vCPUs (Intel Xeon).", "r²SCAN+rVV10 single point with band energies (12 atoms, 36 k-points, bands at 6 k-points): 20 s on 4 vCPUs (Intel Xeon).", "Together these used 27 vCPU-minutes."]}}